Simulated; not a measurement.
{"formula": "Ag5IO6", "space_group": "R-3c", "property": "an insulator's quasiparticle gap, as photoemission measures it", "method": {"name": "G₀W₀, starting from the crystal as relaxed in r²SCAN", "program": "dft", "settings": {"start": "HSE06"}, "as_run": ["G₀W₀ from HSE06, by the DFT code, on the structure that r²SCAN relaxed in the DFT code, with the screening's full dependence on frequency and without spin–orbit coupling or phonons."], "by_quantity": ["band gap, least direct gap: G₀W₀ from HSE06"], "in_general": "One step of many-body perturbation theory corrects a starting functional's band edges for screened exchange and correlation. Excitons, phonons and spin–orbit coupling, which usually lower absorption edges, are left out. Started from r²SCAN it averaged 0.1 eV above 24 simple solids' measured gaps, and started from HSE06 0.3, scattering by 0.2. Those tests extrapolated the basis, where this calculation takes the DFT code's correction for it, and their errors needn't hold where compact d or f levels form a band edge. The DFT code calculates the quasiparticle levels. Our own scripts extrapolate them in k-points, apply the DFT code's correction for the incomplete basis, interpolate the corrections onto the crystal's denser bands, and for heavy atoms may estimate spin–orbit coupling from its effect in r²SCAN."}, "notes": ["G₀W₀ from HSE06, by the DFT code, on the structure that r²SCAN relaxed in the DFT code, with the screening's full dependence on frequency and without spin–orbit coupling or phonons."], "caution": "Some of these results are doubtful; see the notes after them.", "structure": {"cell": {"a": 5.9, "c": 32.557}, "sites": [["Ag", "12c", 0, 0, 0.1486], ["Ag", "18e", 0.2962, 0, 0.25], ["I", "6b", 0, 0, 0], ["O", "36f", 0.051, 0.2873, 0.4666]], "relaxed_in": "r²SCAN", "starting_structure": "a measured one from the Crystallography Open Database"}, "values": {"band_gap_by_G₀W₀_from_HSE06_in_eV": 1.74, "least_direct_gap_by_G₀W₀_from_HSE06_in_eV": 1.81, "excess_of_the_least_direct_gap_over_the_band_gap_by_G₀W₀_from_HSE06_in_eV": 0.08}, "notes_on_the_results": {"notes": ["Band gap by G₀W₀: 1.74 eV, indirect, from the zone-boundary point k = (0, 0.5, 1) to Γ. The least direct gap is 1.81 eV, at Γ. Here k is in the reciprocal axes of the conventional cell.", "In HSE06, G₀W₀'s two edge states lie 1.10 eV apart. The quasiparticles' weights Z are 0.77 at the top and 0.82 at the bottom.", "Convergence: 25 k-points, with the screening and the empty bands cut off at 100 eV, give an unconverged 1.36 eV between the final edge states. Extrapolating the mesh, from 4 and 25 points, changes that by 0.00 eV. The DFT code's own correction for the incomplete basis, taken from two further runs on that finer mesh, one without it and one with it and with the program's own choice of bands and screening cutoff, changes those states' separation by +0.38 eV. An edge lies between the mesh's points, where the correction is interpolated. The numerical error is about ±0.25 eV, mostly from the basis. That error's share from the basis isn't measured for this crystal, but is taken as 40% of the correction, and at least 0.25 eV.", "The compact d levels of Ag converge very slowly with the basis in GW, so where they form a band edge, the gap rests on the DFT code's correction for that basis, and may be off by a few tenths of an eV. Spin–orbit coupling changes r²SCAN's gap by under 0.02 eV."], "on_the_method": {"caveats": ["The compact d levels of Ag converge very slowly with the basis in GW, so where they form a band edge, the gap rests on the DFT code's correction for that basis, and may be off by a few tenths of an eV.", "An edge lies between the mesh's points, where the correction is interpolated. The numerical error is about ±0.25 eV, mostly from the basis. That error's share from the basis isn't measured for this crystal, but is taken as 40% of the correction, and at least 0.25 eV."], "uncertainty_of_the_calculation": {"band gap": "0.25 eV"}}}, "run_times": {"this_calculation": ["G₀W₀@HSE06 quasiparticle energies with their ground state (24 atoms, 4 k-points, 891 bands, 100 eV screening cutoff): 2.0 min on 4 vCPUs (Intel Xeon).", "G₀W₀@HSE06 quasiparticle energies with their ground state (24 atoms, 25 k-points, 891 bands, 100 eV screening cutoff): 43 s on 16 vCPUs (AMD EPYC).", "G₀W₀@HSE06 quasiparticle energies without the basis correction, with their ground state (24 atoms, 25 k-points, 891 bands, 100 eV screening cutoff): 93 s on 16 vCPUs (Intel Xeon).", "G₀W₀@HSE06 quasiparticle energies with the basis correction, with their ground state (24 atoms, 25 k-points, 607 bands, 100 eV screening cutoff): 90 s on 16 vCPUs (Intel Xeon).", "r²SCAN single point with band energies, 3 runs (24 atoms): from 11 s (81 k-points, bands at 4 k-points) to 37 s (49 k-points, bands at 9 k-points) on 4 vCPUs, summing to 61 s.", "r²SCAN+SOC single point with band energies, 2 runs (24 atoms, 49 k-points): 15 s (bands at 9 k-points) and 55 s (with a search for the band edges over many further k-points) on 16 vCPUs.", "Together these used 91 vCPU-minutes."]}}